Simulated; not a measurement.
{"formula": "Fe2VGa", "space_group": "P4/mmm", "property": "relaxed structure and formation energy", "method": {"name": "r²SCAN", "program": "dft", "known_error": "On magnetic metals in our tests, it missed measured formation enthalpies by 0.08 eV per atom and volumes by 2% on average. Its competing phases and elements may have used any of our builds. Put on one zero, their energies agreed within 0.13 meV per atom in nine of ten, but about one magnetic run in fifty ended in another state."}, "notes": ["A learned potential took the relaxation's first steps, and DFT finished it. No distortion of lower symmetry was looked for, except any that an order of spins or orbitals brings, so the crystal may be unstable against one.", "The hull is built from a list of measured and predicted phases of these elements, in the same method. Most of those were relaxed by a learned potential and then loosely by DFT, which in a few left the potential's cell as it was.", "In our tests the cohesive energies of 22 transition metals missed by 0.4 eV per atom on average, and a compound carries its elements' errors in proportion.", "The states at the Fermi level are averaged over about 0.1 eV.", "r²SCAN puts the magnetic metals Cr, Fe and Co too low in energy beside many of their compounds, so one that has been made can seem unstable, most of all where that element is among its competing phases. In our tests, the formation energies of CoSb, Co₂P, Zr₂Co, HfCo₂, FeGe, FeSi and Cr₃Si lay about 0.1 to 0.2 eV per atom above measured ones, but those of Pt's alloys with Cr or Fe (CrPt₃, FePt, FePt₃ and Fe₃Pt) lay about as far below.", "r²SCAN can give a metal moments that are too large, or that the real one lacks, and can choose the wrong order."], "structure": {"cell": {"a": 4.046, "c": 2.99}, "sites": [["Fe", "2e", 0, 0.5, 0.5], ["V", "1a", 0, 0, 0], ["Ga", "1c", 0.5, 0.5, 0]], "relaxed_in": "r²SCAN", "before_relaxation": {"source": "a calculated one from the Open Quantum Materials Database", "space_group": "P4/mmm", "cell": {"a": 3.989, "c": 2.933}, "sites": [["Fe", "2e", 0, 0.5, 0.5], ["V", "1a", 0, 0, 0], ["Ga", "1c", 0.5, 0.5, 0]]}}, "values": {"formation_energy_eV_per_atom": -0.103, "energy_above_hull_meV_per_atom": 78, "cohesive_energy_eV_per_atom": 4.31, "band_gap_eV": 0.0, "states_at_fermi_level_per_eV_per_atom": 0.55, "unenhanced_sommerfeld_coefficient_mJ_per_K2_per_mol_of_atoms": 1.3, "density_g_per_cm3": 7.88, "volume_Å3_per_atom": 12.23, "magnetic_order": "antiferromagnetic", "kind_of_order_is_decided_in_this_method": true, "net_moment_μB_per_formula_unit": 0.0, "dimensions_of_bonding": 3, "is_polar": false, "nearest_neighbours_Å": {"Fe–Ga": 2.52, "Fe–V": 2.52}, "neighbours": {"Fe": "4 V at 2.52 Å, 4 Ga at 2.52 Å and 4 Fe at 2.86 Å", "V": "8 Fe at 2.52 Å, 4 Ga at 2.86 Å and 2 V at 2.99 Å", "Ga": "8 Fe at 2.52 Å and 4 V at 2.86 Å"}, "shortest_distances_of_other_pairs_Å": {"Ga–Ga": 2.99}, "lowest_mixture_of_other_formulas": [{"formula": "Fe3Ga", "space_group": "Pm-3m", "share_of_atoms": 0.333, "formation_energy_eV_per_atom": -0.126, "structure_is_from": "the Materials Project"}, {"formula": "VFe3", "space_group": "Immm", "share_of_atoms": 0.333, "formation_energy_eV_per_atom": -0.115, "structure_is_from": "our own calculations"}, {"formula": "VGa", "space_group": "P4/mmm", "share_of_atoms": 0.333, "formation_energy_eV_per_atom": -0.301, "structure_is_by_analogy": true}], "energy_above_that_mixture_meV_per_atom": 78}, "notes_on_the_results": {"notes": ["The formation energy is relative to ferromagnetic bcc Fe, bcc V and α-Ga.", "Another structure of this formula, one from the Materials Project in space group Fm-3m, lies 60 meV per atom below the crystal. That structure has a formation energy of −0.163 eV per atom and 12.1 Å³ per atom, and is listed with 4 atoms in its primitive cell. On its own mesh of k-points, that structure's gap is zero in r²SCAN. The Materials Project or the COD lists a sample in that space group."]}, "run_times": {"relaxation_and_ground_state": ["The learned potential PET-OMat, first guess at the structure, which DFT may not use (4 atoms): 9 s on 4 vCPUs (AMD EPYC).", "r²SCAN single point, 6 runs (4 atoms, spin-polarised): from 5 s (180 k-points) to 13 s (1,024 k-points, light settings) on 4 vCPUs (AMD EPYC), summing to 68 s.", "r²SCAN relaxation, 2 runs (4 atoms, spin-polarised): 11 s (686 k-points, 6 steps) and 16 s (784 k-points, 14 steps) on 4 vCPUs (AMD EPYC).", "r²SCAN relaxation, 4 runs (spin-polarised): from 7 s (8 atoms, 392 k-points, 7 steps) to 14 s (8 atoms, 7×7×7 k-mesh, 13 steps) on 16 vCPUs (AMD EPYC), summing to 42 s.", "r²SCAN single point, 19 runs: from 3 s (4 atoms, 810 k-points, light settings) to 16 s (8 atoms, 864 k-points, spin-polarised) on 4 vCPUs (AMD EPYC), summing to 2.5 min.", "r²SCAN single point, 4 runs (8 atoms, spin-polarised): from 4 s (432 k-points, light settings) to 8 s (10×10×10 k-mesh) on 16 vCPUs (AMD EPYC), summing to 22 s.", "r²SCAN single point with band energies (8 atoms, 864 k-points, bands at 209 k-points, spin-polarised): 9 s on 16 vCPUs (AMD EPYC).", "Together these used 36 vCPU-minutes."]}}